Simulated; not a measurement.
{"formula": "LuMo6S8", "space_group": "R-3", "property": "Bader charges", "method": {"name": "r²SCAN, with Bader's analysis of the density", "program": "our DFT code", "known_error": "In our tests on over 100 crystals, our DFT code's and VASP's mean charges of an element differed by 0.01 e in the median, and by about 0.3 e at most, in perchlorates, where our DFT code's match a calculation with all the electrons."}, "notes": ["A Bader charge is not an oxidation state: in a salt it's usually smaller, and in an alloy it also counts how the atoms share the space.", "Our own script averages the atoms' charges, and gives any maximum of the density on a bond between two like atoms of a non-metal or metalloid to those atoms.", "Electrons between the atoms, as in an electride, count as an atom's unless the density has a maximum there."], "structure": {"cell": {"a": 9.124, "c": 11.222}, "sites": [["Lu", "3a", 0, 0, 0], ["Mo", "18f", 0.0187, 0.1759, 0.4015], ["S", "6c", 0, 0, 0.2355], ["S", "18f", 0.0032, 0.6209, 0.7484]], "relaxed_in": "r²SCAN", "starting_structure": "a calculated one from the Materials Project"}, "values": {"mean_charges_e": {"Lu": 2.05, "Mo": 0.98, "S": -0.99}, "mean_basin_volumes_Å3": {"Lu": 14.9, "Mo": 13.1, "S": 22.0}}, "ground_state": {"method": "r²SCAN", "program": "our DFT code", "energy_above_hull_meV_per_atom": 0, "magnetic_order": "none"}, "notes_on_the_results": {"notes": ["The remaining notes are on the crystal's structure and ground state.", "The ground state's Fermi level lies about 0.2 eV below a gap of about 1.1 eV, with 1 hole between them for every 15 atoms."]}, "run_times": {"this_property": ["Our DFT code, r²SCAN single point with Bader charges (15 atoms, 432 k-points): 16 s on 16 vCPUs (AMD EPYC)."]}}